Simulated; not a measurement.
{"formula": "EuMg2Sb2", "space_group": "P-3m1", "property": "relaxed structure and ground state", "method": {"name": "revPBE+D3", "program": "dft", "in_general": "The crystal is relaxed with density functional theory in a plane-wave PAW code, using revPBE+D3, with spin. That is revPBE, a GGA functional, with the D3(BJ) correction for dispersion forces. DFT starts from a learned potential's guess (PET-MAD or PET-OMat) where that lies near the starting structure, and from the starting structure too where the guess goes far. A few collinear magnetic orders are tried wherever a moment survives, and the relaxation keeps the starting symmetry unless such an order lowers it. All this is at 0 K, for perfectly ordered crystals, without zero-point energy, spin–orbit coupling or a Hubbard U."}, "notes": ["Eu's 4f electrons are in the valence. Functionals often place such levels poorly, and we haven't tested revPBE+D3 on them."], "caution": "Some of these results are doubtful; see the notes after them.", "structure": {"cell": {"a": 4.628, "c": 7.468}, "sites": [["Eu", "1a", 0, 0, 0], ["Mg", "2d", "1/3", "2/3", 0.3689], ["Sb", "2d", "1/3", "2/3", 0.7532]], "relaxed_in": "revPBE+D3", "starting_structure": "a measured one from the Crystallography Open Database", "before_relaxation": {"space_group": "P-3m1", "cell": {"a": 4.695, "c": 7.724}, "sites": [["Eu", "1a", 0, 0, 0], ["Mg", "2d", "1/3", "2/3", 0.3692], ["Sb", "2d", "1/3", "2/3", 0.7471]]}}, "values": {"volume_Å3_per_atom": 27.71, "density_g_per_cm3": 5.32, "formation_energy_eV_per_atom": -0.728, "band_gap_eV": 0.0, "magnetic_order": "ferromagnetic", "net_spin_moment_μB_per_formula_unit": 7.0, "largest_atomic_spin_moment_μB": 6.83}, "measured": ["Measured at an unlisted temperature: a = 4.695 Å and c = 7.724 Å (Zeitschrift für Naturforschung B 57, 1270, 2002; COD 7222675). The relaxed volume is 6.0% smaller. In the measured cell, the relaxed fractional coordinates put every atom within 0.05 Å of its measured place."], "notes_on_the_results": {"notes": ["Relaxed EuMg₂Sb₂: space group P-3m1, 5 atoms in the primitive cell, 27.71 Å³ per atom, 5.32 g/cm³", "Neighbours: Eu has 6 Sb at 3.25 Å and 6 Mg at 3.84 Å. Mg has 4 Sb (3 at 2.82 and 1 at 2.87 Å), 3 Mg at 3.31 Å and 3 Eu at 3.84 Å. Sb has 4 Mg (3 at 2.82 and 1 at 2.87 Å) and 3 Eu at 3.25 Å.", "Formation energy: −0.728 eV per atom, from bcc Eu (space group Im-3m, antiferromagnetic in revPBE+D3), hcp Mg (space group P6_3/mmc) and rhombohedral Sb (space group R-3m).", "Magnetism: undecided, since the lowest states are too close to rank with confidence. One has opposed spins and no net moment, and the results here are for another, which is ferromagnetic, with a net moment of 7.00 μB per formula unit (μ₀M = 0.589 T). The moments within atomic spheres, whose radii are about 0.4 of each atom's shortest bond and so grow with it, are Eu 6.83 μB.", "This is the lowest state found from five collinear starts. On the structure relaxed from parallel spins, rougher runs with fewer k-points give the states these energies in meV per Eu, by the share of Eu–Eu pairs that are opposed: parallel, 0; none at 4.63 Å and all at 7.47 Å, +2.0; 1/3 at 4.63 Å and half at 7.47 Å, +11.0; 2/3 at 4.63 Å and none at 7.47 Å, +14.8. With the full k-points, and relaxed only where that promised a gain, the best other state lies 0.7 meV per Eu higher. The list leaves out further states, from +15.2 up.", "Band gap (revPBE+D3): none, as the valence and conduction bands overlap, by at least 0.27 eV. The density of states at the Fermi level, averaged over about 0.1 eV, is 0.19 per eV per atom. Its spin polarisation is 99%, in favour of the majority spin. It is a half-metal: the minority spin has a gap of 0.84 eV, with the Fermi level 0.72 eV above the gap's lower edge."]}, "run_times": {"this_calculation": ["revPBE+D3 single point, 9 runs (spin-polarised): from 4 s (5 atoms, 75 k-points) to 16 s (10 atoms, 432 k-points) on 4 vCPUs (AMD EPYC), summing to 83 s.", "revPBE+D3 single point (20 atoms, 128 k-points, spin-polarised, light settings): 31 s on 16 vCPUs (Intel Xeon).", "revPBE+D3 relaxation (5 atoms, 288 k-points, spin-polarised, 6 steps): 11 s on 4 vCPUs (AMD EPYC).", "revPBE+D3 single point with band energies, 2 runs (5 atoms, 864 k-points, spin-polarised): 11 s (bands at 666 k-points) and 18 s (bands at 190 k-points) on 16 vCPUs.", "revPBE+D3 single point with band energies (5 atoms, 864 k-points, bands at 11 k-points, spin-polarised): 9 s on 4 vCPUs (AMD EPYC).", "s-dftd3, D3 dispersion energies at several volumes (5 atoms): 1 s on 4 vCPUs (AMD EPYC).", "Together these used 23 vCPU-minutes."]}}